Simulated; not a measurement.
{"formula": "WB", "space_group": "I4_1/amd", "property": "relaxed structure and ground state", "method": {"name": "rev-vdW-DF2", "program": "VASP 6.6.1", "in_general": "The crystal is relaxed with density functional theory in VASP, a plane-wave PAW code, using rev-vdW-DF2, a nonlocal van der Waals functional, with spin. DFT starts from a learned potential's guess (PET-MAD or PET-OMat) where that lies near the starting structure, and from the starting structure too where the guess goes far. A few collinear magnetic orders are tried wherever a moment survives, and the relaxation keeps the starting symmetry unless such an order lowers it. All this is at 0 K, for perfectly ordered crystals, without zero-point energy, spin–orbit coupling or a Hubbard U. VASP gives the energies, forces and stresses, and our own optimiser moves the atoms and the cell, with the stress corrected for the finite cutoff."}, "values": {"volume_Å3_per_atom": 10.4, "density_g_per_cm3": 15.54, "formation_energy_eV_per_atom": -0.364, "band_gap_eV": 0.0, "magnetic_order": "none"}, "structure": {"origin_choice": 2, "cell": {"a": 3.135, "c": 16.932}, "sites": [["W", "8e", 0, 0.25, 0.0721], ["B", "8e", 0, 0.25, 0.2187]], "relaxed_in": "rev-vdW-DF2", "starting_structure": "a measured one from the Crystallography Open Database", "before_relaxation": {"space_group": "I4_1/amd", "origin_choice": 2, "cell": {"a": 3.115, "c": 16.93}, "sites": [["W", "8e", 0, 0.25, 0.072], ["B", "8e", 0, 0.25, 0.227]]}}, "measured": ["Measured at an unlisted temperature: a = 3.115 Å and c = 16.930 Å (Wyckoff, Crystal Structures, volume 1, 1963; COD 9008954). The relaxed volume is 1.3% larger. In the measured cell, the relaxed fractional coordinates put every atom within 0.15 Å of its measured place. One B atom's 2 nearest B in the measured crystal lie at a mean of 1.74 Å, and in the relaxed one the same atoms lie at a mean of 1.89 Å. Either the calculation or the measurement may be at fault, since published coordinates are often much less sure than the cell."], "notes_on_the_results": {"notes": ["Relaxed WB: space group I4_1/amd, 8 atoms in the primitive cell, 10.40 Å³ per atom, 15.54 g/cm³", "Neighbours: W has 7 B (4 at 2.32, 2 at 2.35 and 1 at 2.48 Å) and 10 W (4 at 2.85, 2 at 2.90 and 4 at 3.14 Å). B has 2 B at 1.89 Å (112° apart) and 7 W (4 at 2.32, 2 at 2.35 and 1 at 2.48 Å).", "Formation energy: −0.364 eV per atom, from bcc W (space group Im-3m) and α-rhombohedral B (space group R-3m).", "Magnetism: no moments. No lower state came from starting with parallel spins.", "Band gap (rev-vdW-DF2): none, so it is a metal. The density of states at the Fermi level, averaged over about 0.1 eV, is 0.30 per eV per atom."]}, "run_times": {"this_calculation": ["VASP, rev-vdW-DF2 single point, 4 runs (8 atoms): from 19 s (64 k-points, spin-polarised, light settings) to 45 s (288 k-points, spin-polarised, light settings) on 16 vCPUs, summing to 2.1 min.", "The learned potential PET-OMat, finite-difference Hessian to precondition DFT's relaxation, 2 runs (8 atoms): 7 to 9 s each on 4 vCPUs (AMD EPYC).", "VASP, rev-vdW-DF2 relaxation, 2 runs (8 atoms): 84 s (256 k-points, 4 steps) and 2.3 min (675 k-points, 3 steps) on 16 vCPUs (Intel Xeon).", "VASP, rev-vdW-DF2 single point with band energies (8 atoms, 675 k-points, bands at 157 k-points): 78 s on 16 vCPUs (Intel Xeon).", "Together these used 1.9 vCPU-hours."]}}